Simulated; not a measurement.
{"formula": "Ga3O3(PO4)", "space_group": "R3m", "property": "shifts of the vibrations at Γ with pressure", "method": {"name": "harmonic modes at Γ, from force constants by perturbation theory in r²SCAN, in cells with 2% less and more volume, with the shape and atoms relaxed", "program": "The DFT code, with our own scripts for the modes and their slopes", "known_error": "In our tests on 14 insulators without moments, half of 62 measured slopes, all under 10 cm⁻¹ per GPa, were met within 0.4, and nine in ten within 1.1."}, "notes": ["A Grüneisen parameter is −d ln ν/d ln V, and a slope is that times the frequency over the bulk modulus, both at zero pressure and 0 K.", "In our tests, two codes' Grüneisen parameters differed by up to 0.15 for lines above 170 cm⁻¹, and mostly by up to 0.4 for those from 90 to 150, and none under 90 was compared. For a line near 90 cm⁻¹ that pressure softens fast, they were −5.9 and −4.4.", "Polar modes are taken at their transverse frequencies.", "The remaining notes are on the crystal's structure and ground state.", "The gap in r²SCAN is typically 20 to 30% too narrow, by our tests."], "values": {"highest_mode_slope_cm-1_per_GPa": 4.8, "highest_mode_gruneisen_parameter": 0.72, "least_gruneisen_parameter_of_modes_from_50_cm-1": -5.9, "modes": [{"frequency_cm-1": 69, "symmetry": "A2", "allowed_in": "neither Raman nor infrared", "gruneisen_parameter": -5.9, "slope_cm-1_per_GPa": -2.4, "kinetic_energy_and_motion": "O 76%, Ga 24%; turns PO₄ groups"}, {"frequency_cm-1": 143, "symmetry": "E", "allowed_in": "Raman and infrared", "gruneisen_parameter": -0.1, "slope_cm-1_per_GPa": -0.1, "kinetic_energy_and_motion": "O 60%, Ga 28%"}, {"frequency_cm-1": 174, "symmetry": "E", "allowed_in": "Raman and infrared", "gruneisen_parameter": 0.34, "slope_cm-1_per_GPa": 0.3, "kinetic_energy_and_motion": "Ga 74%, O 26%"}, {"frequency_cm-1": 216, "symmetry": "A2", "allowed_in": "neither Raman nor infrared", "gruneisen_parameter": 0.45, "slope_cm-1_per_GPa": 0.6, "kinetic_energy_and_motion": "Ga 71%, O 29%"}, {"frequency_cm-1": 230, "symmetry": "A1", "allowed_in": "Raman and infrared", "gruneisen_parameter": 0.62, "slope_cm-1_per_GPa": 0.8, "kinetic_energy_and_motion": "Ga 78%"}, {"frequency_cm-1": 253, "symmetry": "E", "allowed_in": "Raman and infrared", "gruneisen_parameter": -0.39, "slope_cm-1_per_GPa": -0.6, "kinetic_energy_and_motion": "O 74%, Ga 26%"}, {"frequency_cm-1": 328, "symmetry": "A1", "allowed_in": "Raman and infrared", "gruneisen_parameter": 0.62, "slope_cm-1_per_GPa": 1.2, "kinetic_energy_and_motion": "O 73%, Ga 27%"}, {"frequency_cm-1": 345, "symmetry": "E", "allowed_in": "Raman and infrared", "gruneisen_parameter": 1.78, "slope_cm-1_per_GPa": 3.6, "kinetic_energy_and_motion": "O 77%, Ga 18%; stretches Ga–O"}, {"frequency_cm-1": 352, "symmetry": "E", "allowed_in": "Raman and infrared", "gruneisen_parameter": 1.11, "slope_cm-1_per_GPa": 2.2, "kinetic_energy_and_motion": "Ga 76%, O 21%"}, {"frequency_cm-1": 365, "symmetry": "A1", "allowed_in": "Raman and infrared", "gruneisen_parameter": 1.24, "slope_cm-1_per_GPa": 2.6, "kinetic_energy_and_motion": "O 69%, Ga 21%"}, {"frequency_cm-1": 404, "symmetry": "E", "allowed_in": "Raman and infrared", "gruneisen_parameter": 0.45, "slope_cm-1_per_GPa": 1.1, "kinetic_energy_and_motion": "O 97%; bends PO₄ groups"}, {"frequency_cm-1": 548, "symmetry": "A1", "allowed_in": "Raman and infrared", "gruneisen_parameter": 0.39, "slope_cm-1_per_GPa": 1.2, "kinetic_energy_and_motion": "O 65%, P 32%; bends PO₄ groups"}, {"frequency_cm-1": 592, "symmetry": "E", "allowed_in": "Raman and infrared", "gruneisen_parameter": 1.01, "slope_cm-1_per_GPa": 3.5, "kinetic_energy_and_motion": "O 85%; stretches Ga–O"}, {"frequency_cm-1": 602, "symmetry": "A2", "allowed_in": "neither Raman nor infrared", "gruneisen_parameter": 1.5, "slope_cm-1_per_GPa": 5.2, "kinetic_energy_and_motion": "O 95%; stretches Ga–O"}, {"frequency_cm-1": 606, "symmetry": "E", "allowed_in": "Raman and infrared", "gruneisen_parameter": 1.17, "slope_cm-1_per_GPa": 4.1, "kinetic_energy_and_motion": "O 68%, P 24%; stretches Ga–O"}, {"frequency_cm-1": 678, "symmetry": "A1", "allowed_in": "Raman and infrared", "gruneisen_parameter": 1.84, "slope_cm-1_per_GPa": 7.3, "kinetic_energy_and_motion": "O 83%; stretches Ga–O"}, {"frequency_cm-1": 698, "symmetry": "E", "allowed_in": "Raman and infrared", "gruneisen_parameter": 1.63, "slope_cm-1_per_GPa": 6.6, "kinetic_energy_and_motion": "O 95%; stretches Ga–O"}, {"frequency_cm-1": 945, "symmetry": "A1", "allowed_in": "Raman and infrared", "gruneisen_parameter": 1.11, "slope_cm-1_per_GPa": 6.1, "kinetic_energy_and_motion": "O 71%, P 28%; stretches P–O antisymmetrically"}, {"frequency_cm-1": 1084, "symmetry": "A1", "allowed_in": "Raman and infrared", "gruneisen_parameter": 0.62, "slope_cm-1_per_GPa": 3.9, "kinetic_energy_and_motion": "O 95%; stretches P–O"}, {"frequency_cm-1": 1136, "symmetry": "E", "allowed_in": "Raman and infrared", "gruneisen_parameter": 0.72, "slope_cm-1_per_GPa": 4.8, "kinetic_energy_and_motion": "O 65%, P 35%; stretches P–O antisymmetrically"}], "bulk_modulus_GPa": 172, "percent_change_of_axes_for_1_percent_of_volume": {"a": 0.39, "c": 0.23}}, "structure": {"cell": {"a": 7.904, "c": 6.739}, "sites": [["Ga", "9b", 0.1299, 0.8701, 0], ["P", "3a", 0, 0, 0.5894], ["O", "3a", 0, 0, 0.8238], ["O", "9b", 0.207, 0.793, 0.772], ["O", "9b", 0.2265, 0.7735, 0.1965]], "relaxed_in": "r²SCAN", "starting_structure": "a measured one from the Crystallography Open Database"}, "ground_state": {"method": "r²SCAN", "program": "dft", "energy_above_hull_meV_per_atom": 0, "magnetic_order": "none"}, "notes_on_the_results": {"notes": ["A separate calculation of its harmonic spectrum, by frozen waves, found no imaginary mode at its own wavevectors."]}, "run_times": {"this_property": ["r²SCAN relaxation in a fixed cell, 5 runs (11 atoms, 325 k-points): from 8 s (2 steps) to 12 s (5 steps) on 16 vCPUs (AMD EPYC), summing to 49 s.", "r²SCAN DFPT Γ-point phonons with their ground state, 3 runs (11 atoms, 100 k-points): 16 to 20 s each on 16 vCPUs (AMD EPYC), summing to 53 s.", "Together these used 27 vCPU-minutes."]}}